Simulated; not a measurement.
{"property": "binding energies and charge levels of a defect pair", "host": "silicon", "formula": "Si", "space_group": "Fd-3m", "defect": "As on a site of Si next to an interstitial Ni", "symbol": "As_Si–Ni_i", "method": "The defects' values and the gaps are calculated by DFT, and not measured. The main ones are the hybrid HSE06's, with r²SCAN's beside them where those were obtained. The program is the DFT code, a plane-wave PAW code, at 420 eV, with one mean-value k-point in each supercell. In every functional the cell is held at r²SCAN's lattice, and the host's sites and the distances between them are r²SCAN's. At each charge r²SCAN relaxed many starts in the small cell (sites, bonds made or broken, spins and random moves), and the best of those in the main cell. HSE06 then relaxed the best few at the charges that might be stable, with further starts where a carrier might settle on one atom. In the main cell the lowest states' energies add r²SCAN's change from that k-point to a 2×2×2 mesh. Charged cells have Kumagai and Oba's correction (Phys. Rev. B 89, 195205), by our own code, with the static permittivity. Band edges are the perfect crystal's in the same functional, a hybrid's from a coarse mesh plus r²SCAN's change to a fine one, and they aren't shifted to the measured gap. As a check of the size, r²SCAN's lowest structures were relaxed again in the large cell. There is no spin–orbit coupling, dispersion term or vibrational energy. Each run's spin is collinear and fixed. Open shells with no net spin were tried only on dangling bonds in a covalent crystal, or where some moments had turned over by themselves. Holes on separate anions were mostly tried only with parallel spins, so their net spin is undecided.", "known_error": "Against 60 measured levels of pairs, most of them in Si and none a deep one in an oxide, this method's HSE06 missed by 0.09 eV on average and by at most 0.42, so close levels or spins may be in the wrong order, and 14 of the 60 came out metastable or at or beyond a band's edge. Against 18 measured binding energies HSE06 missed by 0.21 eV on average and by at most 0.74, nearly always binding too strongly. Other functionals' values weren't checked against measurements. Levels in wide-gap oxides and nitrides are probably less sure, since they move with the share of exact exchange. The large cell moved about 95% of r²SCAN's levels and bindings by 0.09 eV or less, though it tends to move a layered host's further. Searching 61 defects again, with three times the random moves, found a lower state in HSE06 for 5 of them, by 0.2 to 0.5 eV, and at 7 of 183 stable charges.", "definitions": "The two parts are nearest neighbours of their kinds of site, and an interstitial lies beside its partner or on an atom beside it. A binding energy is the separate parts' energy less the pair's, so it's positive where they attract. At a fixed charge the parts share it in the cheapest way that their counted states allow, which may leave a hole (h⁺) or an electron (e⁻) to the crystal. At a given Fermi level each has its own stable charge, and electrons come and go at that level. A neutral defect is the lowest of its neutral state and its charged ones with their carriers given to the crystal, at the band's edge or self-trapped. Each charge has the lowest sites, shape and spin that were found for it, so a level may join states on unlike sites. Levels are thermodynamic. Stable charges, structures and unlabelled values are HSE06's. A level at or just beyond an edge is of a localised state, and may lie inside the real gap, above all where HSE06's is too narrow. Another functional's values are for the same charges, from its own valence band, and may lie outside its own gap. They're left out where no such state was obtained in it, or its lowest isn't counted. A state isn't counted if a carrier has over 30% of its weight spread on the far half of the atoms, so shallow, hydrogen-like levels are missing, and such a donor or acceptor shows as charged across the gap. Nor is one in which the host breaks down at an extreme charge, by joining its anions with more holes than the parts bring or by further atoms leaving their sites, though most that have a milder charge's shape do count, as do most pairs with v_O at +2. Such states weren't searched in full. A state's energy is its cell's less the perfect cell's, with its electrons exchanged at the valence band's top and no reservoir for its atoms. Its nearest atoms are in Å from its middle. An atom's moment is the spin in its share of the cell, which can be a neighbour's dangling bond's. A small v is a vacancy.", "notes_with_values_in_HSE06_unless_they_name_another_method": ["Some of these results are doubtful; see the notes after them."], "band_gap_eV": {"HSE06": 1.14, "r2SCAN": 0.77}, "binding_energies": {"at_fixed_charge": [{"reaction": "As_Si(+1) + Ni_i(0) → As_Si–Ni_i(+1)", "binding_eV": {"HSE06": -0.13, "r2SCAN": -0.15, "r2SCAN_in_the_large_cell": -0.15}}, {"reaction": "As_Si(+1) + Ni_i(0) + e⁻ → As_Si–Ni_i(0)", "binding_eV": {"HSE06": -0.08}}], "by_fermi_level_in_HSE06": [{"fermi_level": "the valence band's top", "reaction": "As_Si(+1) + Ni_i(0) → As_Si–Ni_i(+1)", "binding_eV": {"HSE06": -0.13}}, {"fermi_level": "mid-gap", "reaction": "As_Si(+1) + Ni_i(0) → As_Si–Ni_i(+1)", "binding_eV": {"HSE06": -0.13}}, {"fermi_level": "the conduction band's bottom", "reaction": "As_Si(+1) + Ni_i(0) + e⁻ → As_Si–Ni_i(0)", "binding_eV": {"HSE06": -0.08}}], "between_neutral_defects_in_HSE06": {"binding_eV": {"HSE06": -0.08}, "with_their_carriers_in_the_crystal": ["As_Si(+1)"]}}, "stable_charges_in_HSE06": [1, 0], "charge_transition_levels": [{"transition": "(+1/0)", "above_valence_band_eV": {"HSE06": 1.1, "r2SCAN": 0.74, "r2SCAN_in_the_large_cell": 0.72}, "below_conduction_band_in_HSE06_eV": 0.05}], "parts_alone": {"As_Si": {"stable_charges_in_HSE06": [1], "charge_transition_levels": []}, "Ni_i": {"stable_charges_in_HSE06": [0], "charge_transition_levels": [], "levels_at_or_just_beyond_an_edge_in_HSE06": [{"transition": "(+1/0)", "above_valence_band_eV": {"HSE06": -0.02}, "below_conduction_band_in_HSE06_eV": 1.16}]}}, "states": [{"method": "HSE06, with r²SCAN's change to the finer mesh in its energy", "charge": 1, "stable_for_fermi_levels_eV": [0.0, 1.1], "net_spin_μB": 0, "structure": "One Ni lies between the sites, with 5 Si at 2.30 to 2.37 Å and 1 As at 2.40 Å. One As lies on a 4-fold site of Si, with 1 Ni at 2.40 Å and 4 Si at 2.41 to 2.49 Å. Those two atoms are 2.40 Å apart.", "energy_eV": {"HSE06": -10058.46}, "of_which_Kumagai_Oba_correction_eV": 0.179, "nearest_atoms": ["Ni 0.25 1.15 -0.25", "As -0.25 -1.15 0.25", "Si 1.17 0.31 1.69", "Si -1.69 0.31 -1.17", "Si 1.13 3.08 -1.13", "Si -0.22 1.66 -2.52", "Si 2.52 1.66 0.22", "Si 1.16 -2.49 -1.16", "Si -1.67 -2.48 1.67", "Si -1.60 3.01 1.60"]}, {"method": "HSE06, with r²SCAN's change to the finer mesh in its energy", "charge": 0, "stable_for_fermi_levels_eV": [1.1, 1.14], "net_spin_μB": 1, "structure": "One Ni lies between the sites, with 5 Si at 2.30 to 2.37 Å and 1 As at 2.40 Å. One As lies on a 4-fold site of Si, with 1 Ni at 2.40 Å and 4 Si at 2.41 to 2.51 Å. Those two atoms are 2.40 Å apart. No atom near it has a moment of 0.1 μB.", "energy_eV": {"HSE06": -10057.364}, "of_which_Kumagai_Oba_correction_eV": 0, "nearest_atoms": ["Ni 0.25 1.15 -0.25", "As -0.25 -1.15 0.25", "Si 1.12 3.08 -1.12", "Si 1.16 0.33 1.70", "Si -1.70 0.33 -1.16", "Si 2.51 1.66 0.23", "Si -0.23 1.66 -2.51", "Si 1.16 -2.51 -1.16", "Si -1.67 -2.48 1.67", "Si -1.60 3.01 1.60"]}, {"method": "HSE06, with r²SCAN's change to the finer mesh in its energy", "charge": -1, "stable_for_fermi_levels_eV": null, "net_spin_μB": 0, "structure": "One As lies on a 4-fold site of Si, with 1 Ni at 2.40 Å and 4 Si at 2.42 to 2.51 Å. One Ni lies between the sites, with 5 Si at 2.29 to 2.37 Å and 1 As at 2.40 Å. Those two atoms are 2.40 Å apart.", "energy_eV": {"HSE06": -10056.074}, "of_which_Kumagai_Oba_correction_eV": -0.012}], "search": {"charges_tried": [-3, -2, -1, 0, 1, 2, 3], "r2SCAN_relaxations_in_the_small_cell": 384, "r2SCAN_relaxations_in_the_main_cell": 17, "HSE06_relaxations": 4}, "host_crystal": {"lattice": "relaxed in r²SCAN", "primitive_cell_Å": ["0.0000 2.7221 -2.7221", "-2.7221 -2.7221 0.0000", "0.0000 2.7221 2.7221"], "atoms_Å": ["Si -2.0415 0.6805 -2.0416", "Si -0.6805 2.0416 2.0416"], "static_permittivity_in_r2SCAN_xx_yy_zz": [11.7, 11.7, 11.7], "supercells": {"small": {"atoms": 64, "nearest_image_Å": 10.9}, "main": {"atoms": 216, "nearest_image_Å": 16.3, "matrix": [[-3, -6, -3], [-3, 0, 3], [-3, 0, -3]], "k_point": [0.23, -0.23, -0.25]}, "large": {"atoms": 512, "nearest_image_Å": 21.8}}}, "notes_on_the_results": {"notes_with_values_in_HSE06_unless_they_name_another_method": ["As_Si–Ni_i(0) was, in r²SCAN, 0.17 eV lower with its parts further apart, which isn't counted."]}, "run_times": ["search of many r²SCAN relaxations, four at a time, in the small cell, 12 runs (64 to 65 atoms): 581 to 1,905 s each on 16 vCPUs (AMD EPYC).", "r²SCAN relaxation, in the main cell, 18 runs: 70 to 883 s each on 8 vCPUs (AMD EPYC, Intel Xeon).", "HSE06 band edges, in the primitive cell (2 atoms): 7 s on 32 vCPUs (AMD EPYC).", "r²SCAN band edges, in the primitive cell, 2 runs (2 atoms): 6 to 14 s each on 32 vCPUs (AMD EPYC).", "HSE06 relaxation, in the main cell, 5 runs: 7 to 18 s each on one H100.", "r²SCAN single point, in the main cell on 2×2×2 k-points, 7 runs: 87 to 315 s each on 16 vCPUs (AMD EPYC, Intel Xeon).", "r²SCAN single point, in the main cell, 3 runs: 77 to 147 s each on 8 vCPUs (AMD EPYC).", "r²SCAN relaxation, in the large cell: 113 s on 32 vCPUs (AMD EPYC).", "r²SCAN relaxation, in the large cell, 3 runs: 10 to 18 s each on one H100."]}